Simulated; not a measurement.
{"material": "Ca(001) on LaB₆(111) (calcium hexaboride structure)", "family": "metal films on borides", "design": {"metal": "Ca(001)", "substrate": "LaB6(111)"}, "interface": "Ca(001) on LaB₆(111) (calcium hexaboride structure)", "metal_structure": "fcc", "model": "A clean film on a clean face, at 0 K. It is strained to a common cell with at least six of its atoms to a layer, and never to a smaller one or a multiple of that, even where the two lattices match, so it usually meets the face at many different sites. The work of adhesion is the work to part them, or twice the metal's surface energy if that is less. The contact angle follows from it by the Young–Dupré equation.", "method": "r²SCAN+rVV10 with PAW at 450 eV, in the DFT code. The learned potential PET-MAD searched for the face's reconstruction and the film's placing, and DFT relaxed the lowest that it found, with the ceramic's lower half held and the film's outer layers rigid. There is no dipole correction. Each material's crystal and surface energy, and an insulator's band edges, were calculated once beforehand, and aren't among this design's timed runs.", "check_against_measurements": {"summary": "The work of adhesion was compared with published wetting, mostly read at second hand (Samsonov 1973, Passerone 2006 and 2007, and others). Nearly all is of liquid drops, whose works were divided by 0.78, the median ratio of the liquids' measured tensions to the calculated surface energies. On 18 pairs, changes were 1.21 J/m² off, against 1.36 for predicting none. All 18 were calculated to wet fully, though 13 were measured at over 90°, perhaps on oxidised faces. Each value is then twice the metal's surface energy, whatever the substrate. With one disputed pair, Cu on TiB₂, the method is no better than predicting no change. The height is unchecked. Those pairs are all on TiB₂, ZrB₂ and HfB₂, so the other borides are unchecked, as are films of Sb, Bi and compounds.", "properties": {"work of adhesion": {"bar": "missed, with an error in a change of 1.21 J/m² where at most 0.45 was allowed, and 55% of signs right where 80% were needed", "least_change_taken_as_resolved": "1.3 J/m²"}}}, "known_limit": "The work to part is the strained film's, while the metal's surface energy is the unstrained one. The contact angle, the cap on the work of adhesion and any interface energy therefore mix the two, and may be biased where the strain changes the film's area by over 5%, as it does in this cell. The size of that bias wasn't calculated.", "caution": "Some of these results are doubtful; see the notes after them.", "work_of_adhesion_J_per_m2": 1.1, "work_to_part_J_per_m2": 1.24, "work_to_part_before_sides_relax_J_per_m2": 2.04, "work_to_part_by_PET_MAD_J_per_m2": 1.24, "given_back_as_sides_relax_J_per_m2": {"film": 0.65, "ceramic": 0.15}, "contact_angle_degrees": 0, "metal_surface_energy_J_per_m2": 0.55, "ceramic_surface_energy_mean_of_both_faces_J_per_m2": 1.83, "first_layer_above_highest_ceramic_atom_angstrom": 1.98, "first_layer_to_nearest_ceramic_atom": {"Ca–B": {"least_angstrom": 2.61, "mean_angstrom": 2.64, "film_atoms": 9, "film_atoms_near_the_least": 9, "near_means_within_angstrom": 0.35}, "Ca–La": {"least_angstrom": 3.75, "mean_angstrom": 4.02, "film_atoms": 9, "film_atoms_near_the_least": 5, "near_means_within_angstrom": 0.35}}, "in_the_top_angstrom_of_a_cell_of_the_bare_face": "6 B and 1 La", "area_angstrom2": 148.9, "film_principal_strains": [0.057, 0.0171], "angle_as_laid_between_film_shortest_in_plane_bond_and_face_shortest_repeat_degrees": 16.1, "k_mesh": [4, 1, 1], "crystals": ["LaB₆ is indexed in Pm-3m, with a = 4.147 Å, as DFT relaxed it. It started from the Crystallography Open Database's entry 2104747, which PET-MAD relaxed first."], "structure_relaxed_by_PET_MAD": {"cell_angstrom": [[5.864, 0.0, 0.0], [2.932, 25.394, 0.0], [0.0, 0.0, 29.735]], "elements": ["B", "B", "B", "B", "B", "B", "B", "B", "B", "B", "B", "B", "B", "B", "B", "La", "La", "La", "La", "La", "B", "B", "B", "B", "B", "B", "B", "B", "B", "B", "B", "B", "B", "B", "B", "B", "B", "B", "B", "B", "B", "B", "B", "B", "B", "B", "B", "B", "B", "B", "La", "La", "La", "La", "La", "B", "B", "B", "B", "B", "B", "B", "B", "B", "B", "B", "B", "B", "B", "B", "B", "B", "B", "B", "B", "B", "B", "B", "B", "B", "B", "B", "B", "B", "B", "La", "La", "La", "La", "La", "B", "B", "B", "B", "B", "B", "B", "B", "B", "B", "B", "B", "B", "B", "B", "B", "B", "B", "B", "B", "B", "B", "B", "B", "B", "B", "B", "B", "B", "B", "La", "La", "La", "La", "La", "B", "B", "B", "B", "B", "B", "B", "B", "B", "B", "B", "B", "B", "B", "B", "Ca", "Ca", "Ca", "Ca", "Ca", "Ca", "Ca", "Ca", "Ca", "Ca", "Ca", "Ca", "Ca", "Ca", "Ca", "Ca", "Ca", "Ca", "Ca", "Ca", "Ca", "Ca", "Ca", "Ca", "Ca", "Ca", "Ca", "Ca", "Ca", "Ca", "Ca", "Ca", "Ca", "Ca", "Ca", "Ca"], "positions_angstrom": [[6.673, 19.849, 5.5], [3.741, 24.928, 5.5], [3.741, 4.613, 5.5], [6.673, 9.692, 5.5], [3.741, 14.77, 5.5], [2.933, 16.17, 5.501], [5.865, 21.248, 5.501], [5.865, 0.933, 5.501], [2.933, 6.012, 5.501], [5.865, 11.091, 5.501], [5.057, 19.848, 5.502], [7.989, 24.927, 5.502], [2.125, 4.612, 5.502], [5.057, 9.691, 5.502], [2.125, 14.77, 5.502], [5.864, 16.929, 5.956], [2.932, 22.008, 5.956], [2.932, 1.693, 5.956], [5.864, 6.772, 5.956], [2.932, 11.85, 5.956], [7.925, 19.126, 6.272], [4.993, 24.204, 6.272], [4.993, 3.889, 6.272], [2.061, 8.968, 6.272], [4.993, 14.047, 6.272], [2.932, 17.616, 6.272], [5.864, 22.694, 6.272], [5.864, 2.379, 6.272], [2.932, 7.458, 6.272], [5.864, 12.537, 6.272], [3.804, 19.126, 6.273], [6.736, 24.204, 6.273], [0.872, 3.889, 6.273], [3.804, 8.968, 6.273], [6.736, 14.047, 6.273], [3.814, 18.113, 7.732], [6.746, 23.192, 7.732], [0.881, 2.876, 7.732], [3.814, 7.955, 7.732], [6.746, 13.034, 7.732], [2.932, 19.64, 7.731], [5.864, 24.719, 7.731], [5.864, 4.404, 7.731], [2.932, 9.483, 7.731], [5.864, 14.561, 7.731], [7.914, 18.113, 7.731], [4.982, 23.192, 7.731], [4.982, 2.877, 7.731], [2.05, 7.955, 7.731], [4.982, 13.034, 7.731], [2.934, 15.234, 8.316], [5.866, 20.313, 8.316], [2.934, 25.392, 8.316], [2.934, 5.076, 8.316], [5.866, 10.155, 8.316], [4.984, 17.437, 8.723], [7.917, 22.516, 8.723], [2.052, 2.201, 8.723], [4.984, 7.28, 8.723], [2.052, 12.358, 8.723], [5.864, 15.913, 8.723], [2.932, 20.992, 8.723], [2.932, 0.677, 8.723], [5.864, 5.756, 8.723], [2.932, 10.834, 8.723], [6.744, 17.437, 8.723], [3.812, 22.516, 8.723], [3.812, 2.201, 8.723], [0.88, 7.28, 8.723], [3.812, 12.358, 8.723], [6.731, 16.422, 10.174], [3.82, 21.506, 10.174], [3.797, 1.182, 10.168], [0.88, 6.261, 10.169], [3.819, 11.343, 10.175], [5.866, 17.944, 10.176], [2.933, 23.02, 10.175], [2.926, 2.703, 10.171], [5.871, 7.777, 10.175], [2.93, 12.861, 10.179], [4.979, 16.424, 10.179], [7.934, 21.502, 10.171], [2.044, 1.182, 10.164], [4.991, 6.259, 10.183], [2.067, 11.34, 10.17], [2.937, 18.625, 10.771], [5.88, 23.699, 10.767], [5.854, 3.382, 10.67], [2.953, 8.451, 10.771], [5.867, 13.536, 10.777], [2.036, 15.74, 11.155], [5.016, 20.832, 11.15], [4.97, 0.495, 11.137], [2.056, 5.576, 11.144], [5.014, 10.656, 11.15], [5.889, 19.313, 11.152], [2.915, 24.38, 11.153], [2.925, 4.061, 11.152], [5.891, 9.139, 11.149], [2.908, 14.224, 11.165], [3.783, 15.74, 11.162], [6.764, 20.829, 11.146], [0.852, 0.499, 11.133], [3.803, 5.568, 11.168], [6.762, 10.656, 11.143], [6.784, 19.818, 12.603], [3.785, 24.894, 12.618], [3.767, 4.561, 12.645], [6.791, 9.639, 12.596], [3.769, 14.727, 12.638], [2.901, 16.257, 12.62], [5.896, 21.353, 12.604], [5.843, 1.017, 12.577], [2.912, 6.077, 12.625], [5.896, 11.164, 12.609], [5.026, 19.822, 12.614], [7.898, 24.889, 12.615], [2.021, 4.564, 12.591], [5.027, 9.638, 12.613], [2.014, 14.729, 12.621], [5.782, 16.917, 13.007], [3.007, 22.026, 13.016], [2.863, 1.671, 12.953], [5.842, 6.754, 13.017], [2.999, 11.825, 13.01], [8.008, 19.124, 13.492], [5.008, 24.191, 13.464], [4.998, 3.842, 13.477], [2.147, 8.938, 13.484], [4.984, 14.002, 13.483], [2.946, 17.662, 13.501], [5.864, 22.75, 13.508], [5.834, 2.438, 13.4], [2.946, 7.479, 13.485], [5.854, 12.561, 13.499], [3.814, 19.107, 13.468], [6.682, 24.212, 13.514], [0.78, 3.861, 13.42], [3.821, 8.921, 13.481], [6.651, 14.028, 13.503], [8.442, 15.323, 15.125], [11.197, 13.367, 16.046], [6.172, 10.139, 15.071], [6.162, 20.412, 15.054], [9.343, 18.616, 16.005], [8.54, 25.743, 15.092], [11.338, 23.836, 16.034], [6.334, 33.622, 15.981], [11.428, 30.226, 15.129], [10.601, 15.923, 18.718], [7.857, 13.03, 18.699], [4.797, 10.306, 18.835], [10.548, 21.348, 18.795], [7.426, 18.649, 18.911], [10.803, 27.091, 18.432], [7.892, 24.292, 18.806], [10.383, 32.782, 18.846], [7.695, 30.04, 18.496], [7.67, 15.849, 21.461], [10.602, 13.028, 21.461], [7.67, 10.206, 21.461], [7.67, 21.492, 21.461], [10.602, 18.671, 21.461], [7.67, 27.135, 21.461], [10.602, 24.314, 21.461], [7.67, 32.778, 21.461], [10.602, 29.957, 21.461], [10.602, 15.849, 24.235], [7.67, 13.028, 24.235], [4.738, 10.206, 24.235], [10.602, 21.492, 24.235], [7.67, 18.671, 24.235], [10.602, 27.135, 24.235], [7.67, 24.314, 24.235], [10.602, 32.778, 24.235], [7.67, 29.957, 24.235]]}, "structure_relaxed_by_DFT": {"cell_angstrom": [[5.864, 0.0, 0.0], [2.932, 25.394, 0.0], [0.0, 0.0, 29.735]], "elements": ["B", "B", "B", "B", "B", "B", "B", "B", "B", "B", "B", "B", "B", "B", "B", "La", "La", "La", "La", "La", "B", "B", "B", "B", "B", "B", "B", "B", "B", "B", "B", "B", "B", "B", "B", "B", "B", "B", "B", "B", "B", "B", "B", "B", "B", "B", "B", "B", "B", "B", "La", "La", "La", "La", "La", "B", "B", "B", "B", "B", "B", "B", "B", "B", "B", "B", "B", "B", "B", "B", "B", "B", "B", "B", "B", "B", "B", "B", "B", "B", "B", "B", "B", "B", "B", "La", "La", "La", "La", "La", "B", "B", "B", "B", "B", "B", "B", "B", "B", "B", "B", "B", "B", "B", "B", "B", "B", "B", "B", "B", "B", "B", "B", "B", "B", "B", "B", "B", "B", "B", "La", "La", "La", "La", "La", "B", "B", "B", "B", "B", "B", "B", "B", "B", "B", "B", "B", "B", "B", "B", "Ca", "Ca", "Ca", "Ca", "Ca", "Ca", "Ca", "Ca", "Ca", "Ca", "Ca", "Ca", "Ca", "Ca", "Ca", "Ca", "Ca", "Ca", "Ca", "Ca", "Ca", "Ca", "Ca", "Ca", "Ca", "Ca", "Ca", "Ca", "Ca", "Ca", "Ca", "Ca", "Ca", "Ca", "Ca", "Ca"], "positions_angstrom": [[6.673, 19.849, 5.5], [3.741, 24.928, 5.5], [3.741, 4.613, 5.5], [6.673, 9.692, 5.5], [3.741, 14.77, 5.5], [2.933, 16.17, 5.501], [5.865, 21.248, 5.501], [5.865, 0.933, 5.501], [2.933, 6.012, 5.501], [5.865, 11.091, 5.501], [5.057, 19.848, 5.502], [7.989, 24.927, 5.502], [2.125, 4.612, 5.502], [5.057, 9.691, 5.502], [2.125, 14.77, 5.502], [5.864, 16.929, 5.956], [2.932, 22.008, 5.956], [2.932, 1.693, 5.956], [5.864, 6.772, 5.956], [2.932, 11.85, 5.956], [7.925, 19.126, 6.272], [4.993, 24.204, 6.272], [4.993, 3.889, 6.272], [2.061, 8.968, 6.272], [4.993, 14.047, 6.272], [2.932, 17.616, 6.272], [5.864, 22.694, 6.272], [5.864, 2.379, 6.272], [2.932, 7.458, 6.272], [5.864, 12.537, 6.272], [3.804, 19.126, 6.273], [6.736, 24.204, 6.273], [0.872, 3.889, 6.273], [3.804, 8.968, 6.273], [6.736, 14.047, 6.273], [3.814, 18.113, 7.732], [6.746, 23.192, 7.732], [0.881, 2.876, 7.732], [3.814, 7.955, 7.732], [6.746, 13.034, 7.732], [2.932, 19.64, 7.731], [5.864, 24.719, 7.731], [5.864, 4.404, 7.731], [2.932, 9.483, 7.731], [5.864, 14.561, 7.731], [7.914, 18.113, 7.731], [4.982, 23.192, 7.731], [4.982, 2.877, 7.731], [2.05, 7.955, 7.731], [4.982, 13.034, 7.731], [2.934, 15.234, 8.316], [5.866, 20.313, 8.316], [2.934, 25.392, 8.316], [2.934, 5.076, 8.316], [5.866, 10.155, 8.316], [4.984, 17.437, 8.723], [7.917, 22.516, 8.723], [2.052, 2.201, 8.723], [4.984, 7.28, 8.723], [2.052, 12.358, 8.723], [5.864, 15.913, 8.723], [2.932, 20.992, 8.723], [2.932, 0.677, 8.723], [5.864, 5.756, 8.723], [2.932, 10.834, 8.723], [6.744, 17.437, 8.723], [3.812, 22.516, 8.723], [3.812, 2.201, 8.723], [0.88, 7.28, 8.723], [3.812, 12.358, 8.723], [6.74, 16.419, 10.161], [3.822, 21.502, 10.162], [3.805, 1.18, 10.155], [0.884, 6.258, 10.158], [3.816, 11.34, 10.159], [5.865, 17.948, 10.164], [2.935, 23.024, 10.166], [2.929, 2.712, 10.159], [5.867, 7.783, 10.161], [2.934, 12.866, 10.163], [4.978, 16.42, 10.163], [7.924, 21.498, 10.16], [2.042, 1.182, 10.153], [4.984, 6.257, 10.167], [2.057, 11.339, 10.155], [2.94, 18.619, 10.708], [5.865, 23.69, 10.701], [5.853, 3.379, 10.597], [2.943, 8.458, 10.706], [5.857, 13.531, 10.696], [2.043, 15.744, 11.123], [5.006, 20.833, 11.125], [4.97, 0.502, 11.116], [2.052, 5.587, 11.129], [4.999, 10.664, 11.117], [5.874, 19.304, 11.133], [2.92, 24.374, 11.134], [2.93, 4.056, 11.139], [5.873, 9.14, 11.116], [2.927, 14.218, 11.135], [3.796, 15.747, 11.129], [6.757, 20.831, 11.123], [0.861, 0.506, 11.112], [3.813, 5.584, 11.149], [6.75, 10.662, 11.107], [6.782, 19.816, 12.57], [3.806, 24.897, 12.577], [3.783, 4.568, 12.612], [6.783, 9.646, 12.548], [3.797, 14.725, 12.587], [2.918, 16.27, 12.574], [5.887, 21.362, 12.573], [5.847, 1.027, 12.554], [2.919, 6.114, 12.584], [5.88, 11.182, 12.561], [5.004, 19.816, 12.582], [7.889, 24.895, 12.583], [2.03, 4.573, 12.572], [5.001, 9.639, 12.567], [2.02, 14.727, 12.572], [5.827, 16.93, 12.958], [2.997, 22.032, 12.975], [2.882, 1.655, 12.878], [5.859, 6.795, 12.95], [2.964, 11.837, 12.962], [7.996, 19.121, 13.482], [5.011, 24.208, 13.466], [5.008, 3.86, 13.478], [2.132, 8.961, 13.466], [4.997, 14.03, 13.494], [2.941, 17.649, 13.513], [5.859, 22.743, 13.519], [5.842, 2.452, 13.389], [2.93, 7.48, 13.519], [5.86, 12.555, 13.502], [3.806, 19.123, 13.485], [6.687, 24.219, 13.514], [0.786, 3.874, 13.416], [3.807, 8.951, 13.491], [6.664, 14.027, 13.47], [8.508, 15.279, 15.083], [11.277, 13.347, 16.054], [6.113, 10.14, 15.024], [6.162, 20.408, 15.062], [9.282, 18.57, 16.015], [8.563, 25.784, 15.099], [11.386, 23.792, 16.036], [6.197, 33.778, 16.009], [11.503, 30.251, 15.117], [10.588, 15.928, 18.674], [7.957, 12.933, 18.619], [4.895, 10.248, 18.792], [10.484, 21.314, 18.727], [7.381, 18.646, 18.889], [10.791, 27.085, 18.414], [7.908, 24.259, 18.759], [10.421, 32.647, 18.856], [7.7, 29.988, 18.52], [7.68, 15.818, 21.394], [10.612, 12.996, 21.394], [7.68, 10.175, 21.394], [7.68, 21.461, 21.394], [10.612, 18.64, 21.394], [7.68, 27.104, 21.394], [10.612, 24.283, 21.394], [7.68, 32.747, 21.394], [10.612, 29.926, 21.394], [10.612, 15.818, 24.168], [7.68, 12.996, 24.168], [4.748, 10.175, 24.168], [10.612, 21.461, 24.168], [7.68, 18.64, 24.168], [10.612, 27.104, 24.168], [7.68, 24.283, 24.168], [10.612, 32.747, 24.168], [7.68, 29.926, 24.168]]}, "work_of_adhesion_is_capped": "The calculated work to part is larger than the metal's own work of cohesion, so the work of adhesion is the latter. The work to part is the interface's, and a margin of under about 0.1 J/m² doesn't settle which would break first.", "notes_on_the_results": {"warnings": ["The first layer's atoms have moved sideways against one another by 1.3 Å in rms, so that layer has turned or rearranged under the rest of the film, and the results are for that structure. In PET-MAD this placing takes 1.24 J/m² to part, against a median of 1.21 for all 16."]}, "run_times": ["search of a film's placings with PET-MAD (176 atoms): 211 s on 16 vCPUs (AMD EPYC).", "r²SCAN+rVV10 relaxation of a slab, 6 runs (36 to 176 atoms): 32 to 1,355 s each on 16 vCPUs (Intel Xeon)."]}